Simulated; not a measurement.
{"formula": "Ba3Ga3NbSi2O14", "space_group": "P321", "property": "vacancy", "of": {"defect": "Si vacancy", "charge": 0}, "method": {"name": "r²SCAN supercell, relaxed in a fixed cell", "program": "dft", "known_error": "In 25 pure metals the vacancy's energy was 0.3 eV from the measured one on average and up to 1.1 eV off, and five vacancies other than O's in compounds with a gap were 0.2 to 1.1 eV too low; no alloy or metallic compound was checked, and of magnetic compounds only two oxides, whose O vacancies were 0.3 and 0.9 eV too high."}, "notes": ["It is in a supercell of 69 atoms that repeats every 10.0 Å.", "In the compound the chemical potential of Si is at most its element's, and wherever it is lower, the vacancy costs less by as much.", "Only the neutral defect was calculated, though in a crystal with a gap a charged one may cost less.", "The remaining notes are on the crystal's structure and ground state.", "In a wide-gap oxide of Ti, V, Nb, Ta, Mo or W, the gap in r²SCAN is typically 0 to 15% below the measured edge of absorption, by our tests."], "caution": "Some of these results are doubtful; see the notes after them.", "values": {"formation_energy_with_its_atom_put_in_its_element_eV": 12.56, "element_as": "Si (space group Fd-3m)", "change_of_net_moment_muB": 0.0}, "structure": {"cell": {"a": 8.537, "c": 5.2}, "sites": [["Ba", "3e", 0.4305, 0, 0], ["Ga", "3f", 0.7438, 0, 0.5], ["Nb", "1a", 0, 0, 0], ["Si", "2d", "1/3", "2/3", 0.4805], ["O", "2d", "1/3", "2/3", 0.7872], ["O", "6g", 0.1096, 0.8925, 0.7737], ["O", "6g", 0.1758, 0.701, 0.3549]], "relaxed_in": "r²SCAN", "starting_structure": "a calculated one from the Materials Project"}, "ground_state": {"method": "r²SCAN", "program": "dft", "energy_above_hull_meV_per_atom": 0, "magnetic_order": "none"}, "notes_on_the_results": {"notes": ["With no atom moved, it would take 18.10 eV in a run without spin, and perhaps far less with spin.", "Relaxing moves the nearest atoms: 4 O by between 0.64 Å inwards and 0.36 Å outwards. That counts only the distance from the site, and the whole move is up to 1.69 Å. The distances that shorten by 0.4 Å or more, to under 3.6 Å, are 1 Ba–O from 3.02 to 2.58 Å, 1 Ba–O from 3.92 to 2.83 Å, 1 Ga–O from 3.06 to 1.92 Å, 2 O–O from 2.67 to 1.44 Å, 1 Ga–Ga from 3.79 to 3.11 Å, 1 Ga–O from 4.25 to 2.89 Å and 4 more, which may include new bonds. One further Ga atom moves by 0.8 Å.", "The crystal's gap in r²SCAN is 4.09 eV, and the vacancy leaves 4.0 electrons in it, about 0.8 eV above the valence band, and 2.0 electrons in it, about 1.6 eV above the valence band.", "One Ba lies 6.6 Å away, about as far as the supercell reaches, yet its bond to one O, which is 6.0 Å from the defect, goes from 3.02 to 3.13 Å. So the distortion may be that of the defect and its copies together, and a lone one's may differ. A learned potential (PET-OMat) gave DFT its first guess. It also pushed the atoms around this vacancy to look for other minima, and the lowest that it reached in that way led DFT to the form that counts. Such a search can miss a still lower one. Five further starting structures for DFT had a new bond or two between the vacancy's anions, or one anion moved into the empty site. Those gave no clearly lower form. Also relaxed: the same site from a starting structure with an anion in the empty site, 0.07 eV higher (its largest move is O's 1.72 Å, its shortest new contact is O–O at 1.40 Å and its highest filled level lies about 1.5 eV above the valence band); the same site from a starting structure with bonded anions, 0.17 eV higher (its largest move is O's 1.62 Å, its shortest new contact is O–O at 1.45 Å and its highest filled level lies about 1.1 eV above the valence band); the same site from a starting structure with bonded anions, 1.65 eV higher (its largest move is O's 1.61 Å, its shortest new contact is O–O at 1.50 Å and its highest filled level lies about 1.7 eV above the valence band); the same site from the undistorted crystal, 1.67 eV higher."]}, "run_times": {"this_property": ["The learned potential PET-OMat, relaxations of a supercell with a vacancy (68 atoms, 1 defect position): 69 s on 16 vCPUs (AMD EPYC).", "r²SCAN relaxation in a fixed cell, 8 runs (2×2×2 k-mesh): from 23 s (69 atoms, 6 steps) to 57 s (68 atoms, 14 steps) on 16 vCPUs (AMD EPYC), summing to 5.8 min.", "r²SCAN single point, 16 runs (68 atoms): from 17 s (2×2×2 k-mesh, spin-polarised) to 49 s (3×3×3 k-mesh) on 16 vCPUs (AMD EPYC), summing to 8.4 min.", "r²SCAN single point, 3 runs: from 17 s (23 atoms, 24 k-points) to 54 s (68 atoms, 2×2×2 k-mesh) on 4 vCPUs (AMD EPYC), summing to 1.7 min.", "Together these used 4.2 vCPU-hours.", "Its runs, timed or not, include those on the perfect crystal, but not any shared ones behind its element's energy."]}}